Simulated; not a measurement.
{"defect": "a regular O atom, as a place where a carrier may trap itself", "place": "2.1 Å into the amorphous Al₂O₃ from interface 2, amorphous In₃GaZn₂O₈ over amorphous Al₂O₃", "stack": "amorphous Al₂O₃ on amorphous In₃GaZn₂O₈", "series": ["regular sites of one stack as traps, in a stack of amorphous Al₂O₃ on amorphous In₃GaZn₂O₈"], "model": "The clean cell has 270 atoms and is 11.0 × 11.0 Å in the plane. It repeats 15 Å of amorphous In₃GaZn₂O₈ and 12 Å of amorphous Al₂O₃, with no vacuum. The periodic stack has 15 Å of amorphous In₃GaZn₂O₈ and 12 Å of amorphous Al₂O₃, with two abrupt interfaces and no hydrogen. Both glasses were melted and quenched together, with walls to keep their cations from mixing, on the learned potential NEP89, and then annealed on the learned potential PET-MAD, while a restraint kept the layers from polarising along the normal. This one was chosen from 8 that r²SCAN relaxed, by their energies, gaps, built-in fields and odd coordinations. It was quenched as InGaZnO₄, and In then replaced half of the Ga, evenly in depth and on the sites with more neighbours. r²SCAN aged it by keeping whichever of 882 local disturbances lowered it, and relaxed its atoms and its period at a fixed area. The glass rearranged on that replacement, with atoms moving by up to 2.1 Å, so a site may have other neighbours than in the InGaZnO₄ stack. It is one model of many possible local structures.", "method": "Plane-wave PAW DFT in our DFT code, with waves that fade out about a cutoff of 510 eV and end at 561, the one k-point (¼, ¼, ¼) and 0.01 eV of Gaussian smearing. The meta-GGA r²SCAN and the screened hybrid HSE06 each relaxed all the atoms, at a fixed lattice. The learned potential PET-MAD, which knows no charge, relaxed 40 starts near this site and proposed 8 forms. Rough neutral single points, and then the relaxed states' orbitals, suggested which charges could be stable with the Fermi level between about -0.4 and 3.9 eV on HSE06's scale below. No charge past ±4 was tried, nor past ±2 in a cell that differs from the clean one only by an O atom or an added H. r²SCAN relaxed the likeliest forms, and some that were built by rule, with the charge +2, +1 or 0. In each charge that it held, it also relaxed any new form among the lowest two that another learned potential found from those forms and 32 or more distortions. That search had two rounds, whose starts and forms are counted together, repeats included. The second had more and other distortions, and handed up to twice as many forms to r²SCAN. HSE06 relaxed the lowest of them and further starts, with the charge +1 or 0. Each charge's lowest state was then solved again, in every functional, with a free spin and a search for lower electronic states. A charge counts only if it stays at the defect. Its periodic images are removed by this study's own solution of Komsa and Pasquarello's model, with a Gaussian charge and a fitted dipole between layers of calculated permittivity, lined up at the far atoms. As a check, HSE06 relaxed each state again in a cell of twice the area, without that search. A layer's band edges are calculated apart, in the same functional on a k-mesh, and lined up by the potential at its inner atoms. They are the bulk material's, and lack a thin layer's confinement, though a monolayer's are those of the lone sheet. A crystal's have r²SCAN's shift from spin–orbit coupling, which nothing else has, and a glass's lie in the tails of its bands. No energy has vibrations or temperature.", "known_errors": "Against 10 measured levels of dangling bonds at Si and SiC under SiO₂, HSE06 was 0.58 eV off on average (28% of the gap). That failed our check, as it did no better between like cases than predicting no change. On Si its +1/0 levels were on average 0.31 eV too low (28%), and its 0/−1 levels 0.13 eV too high (12%). On SiC those of a C adatom over a second-layer C, which may not be the measured centre, were 2.01 eV too high (62%). Against 46 measured levels of main-group defects in bulk crystals, placed in the middle of such stacks' channels, HSE06 gave a value for 43, and was 0.13 eV off on average (7% of the gap). That missed our marks, but beat predicting no change between like cases. Against 24 measured levels of transition metals placed likewise, HSE06 was 0.18 eV off on average (13% of the gap). That passed our check. Against 9 measured levels in insulators, which are less surely assigned, HSE06 gave a value for 7, and was 0.54 eV off on average (8% of the insulator's calculated gap), mostly too low. That missed our marks, but beat predicting no change between like cases. Against 36 measured valence offsets at insulators, HSE06 was 0.73 eV off on average (36% of their size), mostly too low. That missed our marks, but beat predicting no change between like cases. HSE06's isotropic hyperfine couplings were a median of 22% from 9 measured ones. That missed our marks, but beat predicting no change between like cases. A 4×4 k-mesh moved r²SCAN's formation energies of seven defects by up to 0.03 eV (about 1%) in a stack on Si that is 12 Å wide, and a Si vacancy's by 0.18 eV (about 5%) in one of 11 Å. The search for forms had one round unless the method says two, and it can miss a lower one, above all in a glass. After one round, a harder search put some charge over 0.1 eV lower in r²SCAN in 18 of 70 random defects, by 0.55 eV on average (19% of those formation energies) and up to 1.3. After two, a third round did so in 8 of 50 others, by 0.47 eV on average (23% of those formation energies) and up to 1.0. A state with fewer than two unpaired electrons had our DFT code's light search for lower electronic states, and its standard one lowered none of 180 such states. In 139 defects, VASP's r²SCAN levels on the same structures differed by 0.02 eV on average (0.8% of the first layer's HSE06 gap).", "notes": ["The clean stack has this site as it stands, so the formation energies are only those of charging or reshaping it.", "None of the other charges that were tried gave HSE06 a deep level in that range. This cell can't show a shallow level.", "The defect may have further levels in its own layer's wider gap, since a charge whose orbital lies in the bands of amorphous In₃GaZn₂O₈ can't be kept on it here."], "conventions": "Edges, levels and orbitals count from each functional's own valence edge of amorphous In₃GaZn₂O₈, where that layer comes nearest to the defect. A formation energy has the Fermi level there. Atoms keep their numbers in the clean stack. The near atoms' places count from the defect's centre, with z across the layers. Each is at its periodic image nearest that, so a bond may cross the cell's edge. An IAO charge is an atom's charge in our DFT code's intrinsic atomic orbitals.", "the_site_in_the_clean_stack_in_HSE06": {"atoms": [{"atom": "O73", "bonds_angstrom": ["Al 1.693", "Al 1.706"], "bond_angles_degrees": [143.1], "iao_charge": -0.95}]}, "band_edges_eV": {"HSE06": {"amorphous In₃GaZn₂O₈": {"valence": 0.0, "conduction": 2.26}, "amorphous Al₂O₃": {"valence": -0.41, "conduction": 5.03}}, "HISS": {"amorphous In₃GaZn₂O₈": {"valence": 0.0, "conduction": 3.19}, "amorphous Al₂O₃": {"valence": -0.5, "conduction": 6.01}}, "TASK": {"amorphous In₃GaZn₂O₈": {"valence": 0.0, "conduction": 2.07}, "amorphous Al₂O₃": {"valence": -0.53, "conduction": 5.59}}, "r²SCAN": {"amorphous In₃GaZn₂O₈": {"valence": 0.0, "conduction": 1.18}, "amorphous Al₂O₃": {"valence": -0.41, "conduction": 3.96}}}, "lowest held charges as the Fermi level rises through the gap of amorphous In₃GaZn₂O₈": {"HSE06": ["0"], "HISS": ["0"], "TASK": ["0"], "r²SCAN": ["0"]}, "charge_states": [{"charge": "0", "formation_energy_eV": {"HSE06": 0.0, "HISS": 0.0, "r²SCAN": 0.0}, "in_HSE06": {"net_spin_moment_mu_B": 0, "atoms": [{"atom": "O73", "bonds_angstrom": {"Al160": 1.693, "Al166": 1.706}, "bond_angles_degrees": [143.1], "iao_charge": -0.95, "iao_charge_in_the_clean_stack": -0.95}], "largest_move_of_a_host_atom_angstrom": {"within 5 Å": 0.01, "beyond": 0.01}, "included_correction_for_periodic_images_eV": 0.0, "near_atoms_angstrom": {"O73": [0.0, 0.0, 0.0], "Al160": [1.55, -0.67, 0.14], "Al166": [-0.87, 1.47, 0.12], "O255": [-0.63, -1.85, -1.88], "O194": [2.54, 0.68, 0.73], "O139": [-1.37, 1.84, -1.51], "O208": [0.38, 2.66, 0.71], "O89": [1.62, -1.81, 1.5], "O135": [0.57, 0.73, 2.71], "Al181": [1.54, 1.77, 1.72], "O244": [2.19, -1.57, -1.26], "O209": [-2.19, 1.6, 1.25], "Al151": [-0.17, 1.35, -2.8], "Al191": [-0.85, -3.03, -0.58], "Al175": [-2.05, -0.92, -2.45], "O217": [0.94, -0.03, -3.22], "O123": [-3.11, -0.12, -1.29]}}, "change of HSE06's formation energy in a cell of twice the area, eV": 0.0}], "charges_tried_and_not_held": {"HSE06": {"+1": "the charge or a change of bonds went elsewhere in the stack"}, "r²SCAN": {"+2": "a hole lay in the stack's own filled states, wholly or in part", "+1": "the charge or a change of bonds went elsewhere in the stack"}}, "run_times": ["r²SCAN relaxation in our DFT code (270 atoms): 64 s on 16 vCPUs (AMD EPYC).", "search of the defect's forms with the learned potential PET-MAD, 2 runs (270 atoms): 124 to 158 s each on 16 vCPUs (AMD EPYC, Intel Xeon).", "r²SCAN single point with a search for lower states in our DFT code (270 atoms): 129 s on 16 vCPUs (AMD EPYC).", "r²SCAN rough single points on the proposed forms in our DFT code, 2 runs (270 atoms): 127 to 145 s each on 16 vCPUs (Intel Xeon 6975P-C).", "r²SCAN relaxation in our DFT code, 7 runs (270 atoms): 10 to 36 s each on one H100.", "relaxations with a learned potential, and not DFT, 2 runs (270 atoms): 11 to 14 s each on one shared H100.", "r²SCAN single point with a search for lower states in our DFT code (270 atoms): 15 s on one H100.", "HSE06 relaxation in our DFT code, 2 runs (270 to 540 atoms): 25 to 32 s each on one H200.", "HSE06 single point with a search for lower states in our DFT code (270 atoms): 598 s on 32 vCPUs (AMD EPYC).", "HSE06 relaxation in our DFT code, 3 runs (270 to 540 atoms): 18 to 64 s each on one H100.", "HSE06 single point with a search for lower states in our DFT code (270 atoms): 38 s on one H100.", "HISS single point with a search for lower states in our DFT code (270 atoms): 53 s on one H100.", "HISS single point with a search for lower states in our DFT code (270 atoms): 909 s on 32 vCPUs (Intel Xeon).", "TASK single point with a search for lower states in our DFT code (270 atoms): 15 s on one H100.", "TASK single point with a search for lower states in our DFT code (270 atoms): 136 s on 16 vCPUs (AMD EPYC)."]}